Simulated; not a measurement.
{"formula": "Ca11Si9As16", "space_group": "P1", "property": "relaxed structure and formation energy", "method": {"name": "r²SCAN", "program": "dft", "known_error": "On compounds other than oxides and halides in our tests, it missed measured formation enthalpies by 0.06 eV per atom and volumes by 1.6% on average. Its competing phases and elements may have used any of our builds. Put on one zero, their energies agreed within 0.13 meV per atom in nine of ten, but about one magnetic run in fifty ended in another state."}, "notes": ["The hull is built from a list of measured and predicted phases of these elements, in the same method. Most of those were relaxed by a learned potential and then loosely by DFT, which in a few left the potential's cell as it was.", "A label such as Ca1 counts that element's sites, in the structure's order.", "The formation energy is relative to fcc Ca, diamond Si and black As (not its usual form).", "Our list of phases has no other structure of this formula, so none was compared.", "The relaxed crystal is itself among the listed phases, one from the Materials Project."], "caution": "Some of these results are doubtful; see the notes after them.", "structure": {"cell": {"a": 7.119, "b": 7.287, "c": 17.576, "alpha": 90.28, "beta": 89.71, "gamma": 111.42}, "sites": [["Ca", "1a", 0, 0, 0], ["Ca", "1a", -0.002, 0.9667, 0.2577], ["Ca", "1a", 0.4799, 0.5253, 0.7551], ["Ca", "1a", 0.479, 0.4906, 0.5049], ["Ca", "1a", 0.4856, 0.4838, -0.0008], ["Ca", "1a", 0.4926, 0.0066, 0.8795], ["Ca", "1a", 0.4966, 0.0033, 0.3809], ["Ca", "1a", 0.4995, 0.965, 0.1242], ["Ca", "1a", 0.9761, 0.4883, 0.8782], ["Ca", "1a", 0.9818, 0.4852, 0.3825], ["Ca", "1a", 0.9921, 0.0161, 0.5017], ["Si", "1a", 0.0163, 0.9585, 0.8087], ["Si", "1a", 0.0665, 0.4316, 0.1811], ["Si", "1a", 0.4155, 0.0715, 0.6808], ["Si", "1a", 0.4571, 0.5349, 0.3124], ["Si", "1a", 0.5308, 0.971, 0.57], ["Si", "1a", 0.5665, 0.4316, 0.2006], ["Si", "1a", 0.9154, 0.0759, 0.6997], ["Si", "1a", 0.9581, 0.5338, 0.0695], ["Si", "1a", 0.9911, 0.5994, 0.6212], ["As", "1a", 0.202, 0.7807, 0.7432], ["As", "1a", 0.2224, 0.26, 0.6373], ["As", "1a", 0.2324, 0.7518, 0.5124], ["As", "1a", 0.232, 0.2409, 0.872], ["As", "1a", 0.2363, 0.7366, 0.0009], ["As", "1a", 0.2448, 0.2507, 0.3741], ["As", "1a", 0.2588, 0.2427, 0.1381], ["As", "1a", 0.2628, 0.7085, 0.255], ["As", "1a", 0.725, 0.7875, 0.6295], ["As", "1a", 0.7189, 0.2535, 0.7451], ["As", "1a", 0.7314, 0.7403, 0.3815], ["As", "1a", 0.7405, 0.7539, 0.8782], ["As", "1a", 0.7348, 0.2501, 0.5071], ["As", "1a", 0.7467, 0.2477, 0.0082], ["As", "1a", 0.7578, 0.2435, 0.2438], ["As", "1a", 0.7641, 0.708, 0.1278]], "relaxed_in": "r²SCAN", "before_relaxation": {"source": "a calculated one from the Materials Project", "space_group": "P1", "cell": {"a": 7.158, "b": 7.275, "c": 17.735, "alpha": 90.01, "beta": 90.04, "gamma": 111.63}, "sites": [["Ca", "1a", 0, 0, 0], ["Ca", "1a", 0.0013, 0.9621, 0.2571], ["Ca", "1a", 0.474, 0.5268, 0.7562], ["Ca", "1a", 0.4779, 0.4901, 0.5025], ["Ca", "1a", 0.4858, 0.4835, 0.0012], ["Ca", "1a", 0.4901, 0.0068, 0.8793], ["Ca", "1a", 0.4995, 0.0002, 0.3831], ["Ca", "1a", 0.5016, 0.9617, 0.1253], ["Ca", "1a", 0.9759, 0.4898, 0.8809], ["Ca", "1a", 0.9859, 0.4833, 0.3812], ["Ca", "1a", 0.99, 0.0054, 0.5039], ["Si", "1a", 0.0177, 0.9562, 0.8106], ["Si", "1a", 0.0667, 0.4277, 0.1817], ["Si", "1a", 0.4083, 0.0655, 0.6822], ["Si", "1a", 0.4579, 0.5314, 0.3118], ["Si", "1a", 0.5215, 0.958, 0.5731], ["Si", "1a", 0.567, 0.4275, 0.2008], ["Si", "1a", 0.9104, 0.0626, 0.7001], ["Si", "1a", 0.9578, 0.5321, 0.0709], ["Si", "1a", 0.9719, 0.5354, 0.619], ["As", "1a", 0.1998, 0.776, 0.7483], ["As", "1a", 0.2154, 0.2589, 0.6367], ["As", "1a", 0.2276, 0.7415, 0.5101], ["As", "1a", 0.2321, 0.2447, 0.873], ["As", "1a", 0.2383, 0.7383, 0.0028], ["As", "1a", 0.2446, 0.2431, 0.3739], ["As", "1a", 0.2576, 0.2376, 0.1379], ["As", "1a", 0.266, 0.7079, 0.2547], ["As", "1a", 0.7166, 0.7744, 0.6291], ["As", "1a", 0.7244, 0.2587, 0.7406], ["As", "1a", 0.7364, 0.7394, 0.3805], ["As", "1a", 0.7371, 0.7517, 0.8798], ["As", "1a", 0.7415, 0.2548, 0.5138], ["As", "1a", 0.7437, 0.2437, 0.0095], ["As", "1a", 0.7572, 0.2372, 0.245], ["As", "1a", 0.766, 0.7079, 0.1286]]}}, "values": {"formation_energy_eV_per_atom": -0.862, "energy_above_hull_meV_per_atom": 53, "cohesive_energy_eV_per_atom": 3.94, "band_gap_eV": 0.88, "gap_is_direct": false, "least_direct_gap_eV": 1.14, "density_g_per_cm3": 3.7, "volume_Å3_per_atom": 23.58, "magnetic_order": "none", "dimensions_of_bonding": 3, "is_polar": true, "nearest_neighbours_Å": {"Si–As": 2.31, "Si–Si": 2.32, "Ca–As": 2.92}, "neighbours": {"Ca1, Ca2, Ca3, Ca4, Ca5, Ca6, Ca8, Ca9 and Ca10": "6 As at 2.94 to 3.20 Å [CaAs₆ octahedron, angles 80 to 100°]", "Ca7": "6 As at 2.97 to 3.15 Å [CaAs₆ octahedron, angles 81 to 98°]", "Ca11": "6 As at 2.92 to 3.06 Å [CaAs₆ octahedron, angles 81 to 100°]", "Si1, Si2, Si3, Si4, Si6, Si7 and Si8": "1 Si at 2.32 to 2.33 Å and 3 As at 2.32 to 2.44 Å [SiAs₃, with angles of 110 to 117°]", "Si5": "3 As (1 at 2.31, 1 at 2.37 and 1 at 2.48 Å) and 1 Si at 2.33 Å [SiAs₃, with angles of 111, 113 and 121°]", "Si9": "3 As (1 at 2.54, 1 at 2.67 and 1 at 2.72 Å) [SiAs₃, with angles of 95, 103 and 107°; 1 more As at 3.23 Å]", "As1": "3 Si (1 at 2.38, 1 at 2.44 and 1 at 2.67 Å) and 3 Ca (1 at 3.18 and 2 at 3.20 Å)", "As2 and As10": "2 Si at 2.36 to 2.40 Å (97 to 98° apart) and 3 Ca at 2.97 to 3.08 Å", "As3, As7, As8, As15 and As16": "2 Si at 2.37 to 2.54 Å (93 to 106° apart) and 4 Ca at 3.01 to 3.17 Å", "As4, As5, As6, As11, As12 and As14": "1 Si at 2.32 to 2.35 Å and 5 Ca at 2.94 to 3.04 Å", "As9": "3 Si (1 at 2.39, 1 at 2.48 and 1 at 2.72 Å) and 3 Ca (2 at 3.02 and 1 at 3.13 Å)", "As13": "1 Si at 2.31 Å and 4 Ca at 2.92 to 2.97 Å"}, "shortest_distances_of_other_pairs_Å": {"Ca–Si": 3.35, "Ca–Ca": 3.9}, "lowest_mixture_of_other_formulas": [{"formula": "Ca3Si2As4", "space_group": "P2_1/c", "share_of_atoms": 0.917, "formation_energy_eV_per_atom": -0.988, "structure_is_from": "the Materials Project"}, {"formula": "SiAs", "space_group": "Cmc2_1", "share_of_atoms": 0.074, "formation_energy_eV_per_atom": -0.124, "structure_is_by_analogy": true}, {"formula": "Si", "share_of_atoms": 0.009}], "energy_above_that_mixture_meV_per_atom": 53}, "notes_on_the_results": {"notes": ["DFT reaches this structure both by itself and after a learned potential has taken the relaxation's first steps. No distortion of lower symmetry was looked for, except any that an order of spins or orbitals brings, so the crystal may be unstable against one.", "The crystal's relaxation moved far from the starting structure.", "Through its 6 As, each Ca shares edges with 6 to 9 Ca and 1 to 3 Si, and corners with 2 to 4 Ca (Ca–As–Ca 171 to 178°) and 4 to 10 Si. Through its 3 As, each Si shares edges with 1 to 3 Ca, and corners with 5 to 8 Ca and 1 to 5 Si (Si–As–Si 90 to 151°).", "No moments survive from a start with parallel spins.", "The band gap is indirect, from a point near k = (0.25, 0.25, −0.42) to a point near k = (0.44, −0.46, 0.02). The least direct gap lies at a point near k = (0.34, −0.6, 0.48). Here k is in the reciprocal axes of the conventional cell.", "At its size, the gap in r²SCAN is typically 20 to 40% too narrow, by our tests, and can be under half the real one."]}, "run_times": {"relaxation_and_ground_state": ["The learned potential PET-MAD, first guess at the structure, which DFT may not use (36 atoms): 13 s on 4 vCPUs (Intel Xeon).", "r²SCAN single point, 2 runs (36 atoms): 21 s (12 k-points, spin-polarised) and 28 s (50 k-points) on 16 vCPUs (AMD EPYC).", "r²SCAN single point (36 atoms, 12 k-points, spin-polarised): 89 s on 4 vCPUs (Intel Xeon 6975P-C).", "r²SCAN relaxation (36 atoms, 24 k-points, 5 steps): 31 s on 16 vCPUs (AMD EPYC).", "r²SCAN relaxation (36 atoms, 12 k-points, 8 steps): 6 s on one H100 GPU.", "r²SCAN single point with band energies, 4 runs (36 atoms, 30 k-points): from 32 s (bands at 30 k-points) to 2.6 min (bands at 103 k-points) on 16 vCPUs, summing to 6.0 min.", "Together these used 2.1 vCPU-hours and 6 s of an H100."]}}